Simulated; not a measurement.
{"formula": "V12Ge3As", "space_group": "Pmmm", "property": "Bader charges", "method": {"name": "r²SCAN, with Bader's analysis of the density", "program": "our DFT code", "known_error": "In our tests on over 100 crystals, our DFT code's and VASP's mean charges of an element differed by 0.01 e in the median, and by about 0.3 e at most, in perchlorates, where our DFT code's match a calculation with all the electrons."}, "notes": ["A Bader charge is not an oxidation state: in a salt it's usually smaller, and in an alloy it also counts how the atoms share the space.", "Our own script averages the atoms' charges, and gives any maximum of the density on a bond between two like atoms of a non-metal or metalloid to those atoms.", "Electrons between the atoms, as in an electride, count as an atom's unless the density has a maximum there."], "structure": {"cell": {"a": 4.729, "b": 4.73, "c": 9.455}, "sites": [["V", "2m", 0, 0.2504, 0], ["V", "2n", 0, 0.2512, 0.5], ["V", "2s", 0.5, 0, 0.1246], ["V", "2s", 0.5, 0, 0.3755], ["V", "4x", 0.2502, 0.5, 0.2511], ["Ge", "1f", 0.5, 0.5, 0], ["Ge", "2q", 0, 0, 0.2501], ["As", "1h", 0.5, 0.5, 0.5]], "relaxed_in": "r²SCAN", "starting_structure": "a calculated one from the Alexandria database"}, "values": {"mean_charges_e": {"V": 0.47, "Ge": -1.39, "As": -1.5}, "mean_basin_volumes_Å3": {"V": 11.6, "Ge": 18.1, "As": 18.6}}, "ground_state": {"method": "r²SCAN", "program": "our DFT code", "energy_above_hull_meV_per_atom": 1, "magnetic_order": "none"}, "run_times": {"this_property": ["Our DFT code, r²SCAN single point with Bader charges (16 atoms, 448 k-points): 20 s on 16 vCPUs (AMD EPYC)."]}}